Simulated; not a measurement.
{"fragment": "CH3C(C)OH", "formula": "C3H4O", "face": "Rh(211)", "about": "Part of a network of reactions for the thermal atomic layer deposition of Rh on itself. The slab was cut from the crystal at rev-vdW-DF2's lattice (a = 3.811 Å), and is 8.4 Å thick, with its lowest 50% of atoms held. It has (111) terraces three atoms wide, between (100) steps. In rev-vdW-DF2's tests of this slab with Cl, CO and an adatom, a finer k-mesh than the energies' moved an energy of adsorption by up to 0.02 eV (1.3%), a wider cell (where the site was the same) by 0.006 eV (0.4%), and more held layers by 0.03 eV (1.7%), where the percentages are of those energies' mean size. The clean slab has no moment in rev-vdW-DF2, but r²SCAN+rVV10 has a magnetic state that is 2 meV an atom lower, which isn't used.", "method": "Plane-wave PAW DFT. rev-vdW-DF2 made the structures and vibrations, from starts that learned potentials proposed, and r²SCAN+rVV10, optB88-vdW and RPBE are single points on those structures. optB88-vdW is close kin to rev-vdW-DF2, so their agreement shows little, and RPBE has no dispersion, so it binds large fragments too weakly. A star marks what is adsorbed. Each fragment is alone in its cell on a clean face, where a film that grows is crowded and rough. Energies are electronic, with no zero-point energy unless they say so. The slab is Rh72, with its lowest 36 atoms held, in a cell of 1.07 nm² by 25 Å, with a dipole correction. Its k-mesh is 2×2 shifted for structures and 3×3 for energies, which are extrapolated from a Gaussian smearing of 0.2 eV. Each energy had a search for lower electronic states. rev-vdW-DF2's also tested for a magnet, and the other methods have spin only where it found one. Free molecules and solids were relaxed in rev-vdW-DF2 too, in cells and meshes of their own, and each method has one cutoff for them and the slab. Atoms count as bonded within 1.22 times the sum of their covalent radii plus 0.1 Å, and hollows of different stacking aren't told apart. Wavenumbers are with the slab held still, so by the reduced mass the stretch of a bond to one of its atoms is too low, by up to about half where that atom is much the lighter.", "search": "The learned potential PET-MAD relaxed 112 starts, which were made by docking it at random sites. It then tried 64 changes to the lowest. Another learned potential relaxed 144 more starts. DFT relaxed 5 of the proposed structures.", "known_errors": ["Against 9 binding energies of H, O and small molecules on Ru, Rh and Ir, derived from measurements, the mean absolute error was 0.33 eV (29% of the mean size) in rev-vdW-DF2, 0.49 (43%) in r²SCAN+rVV10, 0.33 (29%) in optB88-vdW and 0.29 (25%) in RPBE. In rev-vdW-DF2, all of them were too strong. RPBE's error is mostly that of NH₃ and two alkanes, which it binds too weakly or not at all. In rev-vdW-DF2, 7 differences between them of over 0.2 eV (0.61 on average) were 25% off, and 100% had the right sign. So rev-vdW-DF2 missed our pass mark (0.2 eV and 25%, with differences under 50% off and 85% right in sign). Trends between faces are barely tested. No measured case had a halogen, a precursor or a large ligand, or was on Mo or a compound.", "A random 75 early fragments were searched again, about three times as hard and from another seed. In rev-vdW-DF2 that found a state over 0.1 eV lower (3% of a mean formation energy) in 6 of them, by at most 0.8 eV. The larger ones among them had had about 50 to 65 starts on PET-MAD, where later ones have 112."], "formation_energy_eV": {"reaction": "3 CH4(g) + H2O(g) → CH3C(C)OH* + 5 H2(g)", "rev-vdW-DF2": 2.33, "r²SCAN+rVV10": 2.51, "optB88-vdW": 2.43, "RPBE": 3.76, "range": "1.43 eV, 52% of their mean size (0.18 eV without RPBE)", "signs": "agree"}, "in_rev-vdW-DF2": {"bonded": "C to 4 Rh; C to 1 Rh", "bonds_to_the_slab_Å": {"C1–Rh(s)": [2.1, 2.11, 2.11, 2.12], "C2–Rh(s)": [2.36]}, "own_bonds_Å": {"C1–C2": 1.43, "C2–C3": 1.5, "C3–H4": 1.1, "C3–H5": 1.1, "C3–H6": 1.1, "C2–O7": 1.35, "O7–H8": 1.0}, "bader_charge_e": -0.25, "bader_charges_e": {"C1": -0.39, "C2": 0.55, "C3": 0.04, "H4": 0.01, "H5": 0.04, "H6": 0.04, "O7": -1.07, "H8": 0.53}, "work_function_eV": {"clean": 5.15, "with_it": 4.82}, "d_band_centre_of_the_bonded_atoms_when_clean_eV": -1.73, "largest_move_of_a_slab_atom_Å": 0.09, "wavenumbers_cm-1": "70 90 105 157 211 254 380 453 480 553 591 844 973 980 1138 1267 1342 1363 1383 1429 2905 2968 3010 3101", "poses_and_their_eV_above_it_on_the_structures_mesh": [["C to 4 Rh; C to 1 Rh", 0.0], ["C to 4 Rh; C to 1 Rh", 0.02], ["C to 3 Rh; C to 1 Rh; O to 1 Rh", 0.02], ["C to 4 Rh", 0.04], ["C to 3 Rh; C to 1 Rh", 0.07]], "structure_Å": "C1 0.00 0.00 0.18; C2 -0.36 0.36 1.52; C3 -0.17 -0.54 2.70; H4 -0.07 -1.60 2.40; H5 0.74 -0.24 3.24; H6 -1.02 -0.45 3.39; O7 -0.58 1.63 1.91; H8 -0.57 2.22 1.09; Rh(s) -0.61 1.33 -1.34; Rh(s) 1.48 -0.33 -1.29; Rh(s) 0.05 -2.11 0.00; Rh(s) -2.06 -0.42 0.08"}, "run_times": ["a search for a fragment's poses with the learned potential PET-MAD (80 atoms): 783 s on 16 vCPUs (Intel Xeon).", "relaxations with a learned potential, and not DFT (80 atoms): 28 s on one shared H100.", "rev-vdW-DF2 relaxation of a slab, 6 runs (72 to 80 atoms): 34 to 328 s each on 16 vCPUs (AMD EPYC, Intel Xeon).", "rev-vdW-DF2 single point on a slab, with a search for lower electronic states, 3 runs (72 to 80 atoms): 25 to 371 s each on 16 vCPUs (AMD EPYC).", "r²SCAN+rVV10 single point on a slab, with a search for lower electronic states, 2 runs (72 to 80 atoms): 122 to 177 s each on 16 vCPUs (AMD EPYC).", "optB88-vdW single point on a slab, with a search for lower electronic states, 2 runs (72 to 80 atoms): 38 to 63 s each on 16 vCPUs (AMD EPYC).", "RPBE single point on a slab, with a search for lower electronic states, 2 runs (72 to 80 atoms): 29 to 73 s each on 16 vCPUs (AMD EPYC, Intel Xeon).", "rev-vdW-DF2 force constants of an adsorbate by finite differences in the DFT code, 2 runs (80 atoms): 1,354 s each on 16 vCPUs (Intel Xeon)."]}